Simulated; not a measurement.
{"formula": "BiO(IO3)", "space_group": "Pca2_1", "property": "relaxed structure and ground state", "method": {"name": "r²SCAN", "program": "dft", "spin_orbit_shift_from": {"band gap": "r²SCAN+SOC", "formation energy": "r²SCAN+SOC"}, "in_general": "The crystal is relaxed with density functional theory in a plane-wave PAW code, using r²SCAN, a meta-GGA functional, with spin. DFT starts from a learned potential's guess (PET-MAD or PET-OMat) where that lies near the starting structure, and from the starting structure too where the guess goes far. A few collinear magnetic orders are tried wherever a moment survives, and the relaxation keeps the starting symmetry unless such an order lowers it. All this is at 0 K, for perfectly ordered crystals, without zero-point energy, spin–orbit coupling, a Hubbard U or long-range dispersion forces."}, "values": {"volume_Å3_per_atom": 15.07, "density_g_per_cm3": 7.34, "formation_energy_eV_per_atom": -0.788, "cohesive_energy_eV_per_atom": 3.27, "band_gap_eV": 2.89, "least_direct_gap_eV": 3.14, "formation_energy_with_spin_orbit_eV_per_atom": -0.694, "band_gap_with_spin_orbit_eV": 2.62, "magnetic_order": "none"}, "structure": {"cell": {"a": 5.662, "b": 11.128, "c": 5.741}, "sites": [["Bi", "4a", 0.0205, 0.1092, 0], ["I", "4a", 0.003, 0.3663, 0.4738], ["O", "4a", 0.1218, 0.2198, 0.3793], ["O", "4a", 0.1522, 0.7035, 0.2187], ["O", "4a", 0.2367, 0.0024, 0.7317], ["O", "4a", 0.2459, 0.4313, 0.1286]], "relaxed_in": "r²SCAN", "starting_structure": "a measured one from the Crystallography Open Database", "before_relaxation": {"space_group": "Pca2_1", "cell": {"a": 5.658, "b": 11.039, "c": 5.748}, "sites": [["Bi", "4a", 0.0209, 0.1104, 0], ["I", "4a", 0.0023, 0.3671, 0.4755], ["O", "4a", 0.1206, 0.2196, 0.3801], ["O", "4a", 0.152, 0.7021, 0.2179], ["O", "4a", 0.2336, 0.0032, 0.7279], ["O", "4a", 0.2474, 0.4328, 0.1276]]}}, "measured": ["Measured at an unlisted temperature: a = 5.658 Å, b = 11.039 Å and c = 5.748 Å (Nguyen et al., Journal of the American Chemical Society, 2011; COD 4106584). The relaxed volume is 0.8% larger. In the measured cell, the relaxed fractional coordinates put every atom within 0.03 Å of its measured place."], "notes_on_the_results": {"notes": ["Relaxed BiO(IO₃): space group Pca2_1, 24 atoms in the primitive cell, 15.07 Å³ per atom, 7.34 g/cm³", "Neighbours: Bi has 7 O at 2.25 to 2.81 Å [1 more O at 3.20 Å]. I has 3 O (2 at 1.83 and 1 at 1.85 Å) [IO₃ trigonal pyramid]. O1 has 1 I at 1.85 Å and 2 Bi at 2.47 and 2.57 Å. O2 has 1 I at 1.83 Å and 1 Bi at 2.81 Å (I–O–Bi 126°). O3 has 4 Bi at 2.25 to 2.55 Å. O4 has 1 I at 1.83 Å. The shortest Bi–Bi distance is 3.73 Å.", "The strongest bonds, judged by their lengths, form layers, and the shortest contact between those is I–O at 2.80 Å.", "Formation energy: −0.788 eV per atom, from rhombohedral Bi (space group R-3m), solid I₂ (space group Cmce) and O₂ molecules.", "Magnetism: no moments survive from a start with parallel spins.", "Band gap (r²SCAN): 2.89 eV, indirect, from a point near k = (0.44, 0.5, 0) to the zone-boundary point k = (0, 0.5, 0). The least direct gap is 3.14 eV, at a point near k = (0.06, 0.5, 0). Here k is in the reciprocal axes of the conventional cell.", "Band gap in r²SCAN, with spin–orbit coupling: 2.62 eV, against 2.89 eV without it. With it the least direct gap is 2.86 eV.", "In r²SCAN the coupling raises the formation energy by 0.094 eV per atom, to −0.694."]}, "run_times": {"this_calculation": ["r²SCAN single point, 2 runs (24 atoms): 13 s (18 k-points) and 30 s (24 k-points, spin-polarised) on 4 vCPUs (AMD EPYC).", "r²SCAN relaxation, 2 runs (24 atoms): 18 s (24 k-points, 11 steps) and 19 s (100 k-points, 2 steps) on 16 vCPUs.", "r²SCAN single point with band energies, 3 runs (24 atoms, 24 k-points): from 13 s (bands at 56 k-points) to 15 s (bands at 40 k-points) on 16 vCPUs (AMD EPYC), summing to 43 s.", "r²SCAN+SOC single point with band energies, 2 runs (24 atoms, 18 k-points): 24 s (bands at 14 k-points) and 27 s (with a search for the band edges over many further k-points) on 16 vCPUs (AMD EPYC).", "Together these used 38 vCPU-minutes."]}}